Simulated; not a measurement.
{"property": "capture of carriers at a defect's level", "host": "wurtzite AlN", "formula": "AlN", "space_group": "P6_3mc", "defect": "C on a site of N", "symbol": "C_N", "level": "(+4/+3)", "series": ["Capture at the levels of C_N in wurtzite AlN", "Capture at the (+4/+3) level of C_N in wurtzite AlN, alone and with a neighbouring defect", "Capture at the (+4/+3) level of defects on a site of N in wurtzite AlN", "Capture at the (+4/+3) level of C on an anion's site, in several hosts"], "method": "Every value is calculated by DFT, and not measured, in our plane-wave PAW DFT code. Each is under its method's name: the screened hybrid HSE06; DD-r²SCAN, which is r²SCAN with a share of 1/ε∞ = 0.236 of unscreened exact exchange; the middle-range hybrid HISS; or plain r²SCAN, whose gap is too narrow. The cell has 160 sites, on r²SCAN's lattice, with one mean-value k-point and smooth cutoffs centred on 480 eV (HSE06 and HISS) and 510 eV (DD-r²SCAN and r²SCAN). Each charge's start came from a search of many sites, shapes and spins in r²SCAN and HSE06, on an earlier build. HSE06 relaxed those starts. To find two states that a downhill path joins, one charge's structure is then given the other charge and relaxed. Each method relaxed both states at those spins, and followed each along the line through the minima, with closed shells kept unpolarised. Lower electronic states were searched for at both minima's structures, and not at the other points. The points take a looser SCF tolerance than the default, which moved a test's energy by under 0.2 meV. Where the carrier leaves its orbital on the defect, the difference of the two curves is extended as a straight line. Levels have Kumagai and Oba's correction (Phys. Rev. B 89, 195205), and count from that method's own band edges. The ions beyond the cell are added, as a second vibration that a point charge displaces, to the relaxation energies, Huang–Rhys factors, light, barriers and cross-sections. Cross-sections follow Alkauskas, Yan and Van de Walle (Phys. Rev. B 90, 075202), on each method's anharmonic curves. All take HSE06's electron–phonon coupling with the bands within 26 meV of the edge, uncorrected for the cell's charge, and a point charge's Sommerfeld factor at HSE06's harmonic mean mass. That analysis is by our own code. There is no spin–orbit coupling, dispersion term, vibrational entropy or narrowing of the gap by vibrations.", "lab_check": {"result": "This kind missed most of the marks that were set before it was compared with measurements. Only its levels passed. The figures are HSE06's, mostly for Si, Ge and GaN, and no gate oxide or silicon nitride was checked.", "levels": "Passed in HSE06 and DD-r²SCAN, and missed in the other two. 55 of 57 were found, and missed by 0.13 eV on average (10% of the gap), and by up to 0.67. DD-r²SCAN's missed by 0.13, HISS's by 0.18 and r²SCAN's by 0.28. Differences within a host missed by 0.14 eV, which is 90% of their mean size, though those over 0.2 eV had the right sign in 93% of pairs. The only three in oxides (Ga₂O₃ and ZnO) were all about 0.4 eV too shallow (34 to 71% of their depth). HSE06's gaps of GaN and AlN are 8% too narrow, and the other hybrids' 5 to 16% too wide. Oxides' gaps may be further off.", "relaxation_energies": "Missed. 20 were too large by 0.17 eV on average (53% of the measured mean), as an offset and not a factor, and the other hybrids' were larger still. In GaN about 0.07 eV of that comes from how the measured ones are defined. Changes within a host were good to 28%, and those over 0.1 eV had the right sign in 96% of pairs. Ten phonon energies were 37% too low, largely as they leave out the ions beyond the cell.", "light": "Missed. All 16 energies were too low, by 0.45 eV on average (17%; DD-r²SCAN's missed by 12% and HISS's by 11%) and by up to 1.3 in ZnO, though changes over 0.2 eV within a host all had the right sign. Ten widths in GaN were within 11% on average, but their order was unreliable.", "cross_sections": "Missed badly. 30 of 44 got a value. The 16 that release under three times their relaxation energy were off by a median factor of 10, and by up to 10⁵. The other 14 were off by a median factor of about 6,000, and by up to 10¹⁰ or more, nearly all too low, as were all 7 at attractive centres.", "barriers": "Missed. The cross-sections' own had a value for only 11, which missed by 0.02 eV on average, or as much as their size. Of the 16 classical barriers on the curves, 8 were under 0.1 eV, and the rest were 0.12 to 2.3 eV. So a high barrier or a small cross-section here doesn't show that the real capture is slow."}, "known_error": "A random sample, of 69 levels of 25 defects, was repeated in HSE06 in a cell about twice as large, at one k-point. In gaps over 2 eV the levels moved by 0.3% of the gap on average, the relaxation energies by 1.5% of their mean and the barriers by 5% of theirs. In narrower gaps those were 1.3%, 7% and 27%, the last mostly in a few cases. Cross-sections typically moved under twofold, but at worst by over 10⁵ (in Ge). By the later, fuller set of those repeats, about one in nine distances between the minima, and one in seven Huang–Rhys factors, moved by 10% or more. Searching 26 crossings in all coordinates changed their barriers by about 20% of their mean, and lowered 5 by over 0.1 eV. In a small cell, VASP's HSE06 repeated 172 sums of the two relaxation energies to 0.3% of their mean in the wider gaps, and to 0.5% in the narrower. In one more it ended in another electronic state, and was 55% higher. A barrier that rests on an extended curve is rough. Searching 61 defects again, with three times the random moves, found a lower state at 7 of their 183 stable charges (4%).", "definitions": "Q is the mass-weighted distance along the straight line from the higher charge's minimum (x = 0) to the lower's (x = 1). A charge's relaxation energy is its energy at the other's structure above its own minimum. Its phonon energy is from the cell's curvature along Q about that minimum, and its Huang–Rhys factor counts the phonons in its relaxation. A barrier on the curves is the least classical energy at which the two states meet, with the carrier at its band's edge. Tunnelling or a crossing off the line can make a real activation energy far lower, and a repulsive centre's field adds to it. Marcus's is (released − λ)²/4λ, for the mean relaxation energy λ, where the two are within twofold. A capture is inverted if it releases more than the final charge's relaxation energy. Light's energies are vertical ones, between the level and that band's edge. They're given where they lie in the gap and both charges keep the carrier on the defect, and don't show that it glows. A width is at half height, for a Gaussian. It takes one vibration along the line for all those in the cell, and so is narrower than they would give wherever soft and stiff ones both take part. A cross-section is for direct capture by many phonons alone, into one final structure, and is the coefficient over √(3kT/m), with the density-of-states mass. It leaves out capture through excited or hydrogen-like states, other vibrations, Auger capture and light, so a real one can be far larger. The carrier is taken to be in its band, though many oxides trap holes by themselves. A host's atom between the sites, with an empty site beside it, has sometimes just swung aside by about 1 Å, with its bonds whole. A small v is a vacancy.", "notes_with_values_in_HSE06_unless_they_name_another_method": ["Some of these results are doubtful; see the notes after them."], "band_gap_eV": {"HSE06": 5.59, "DD-r²SCAN": 6.65, "HISS": 6.62, "r²SCAN": 4.91}, "distance_between_the_minima_u½Å": {"HSE06": 2.64, "DD-r²SCAN": 2.62, "HISS": 2.61, "r²SCAN": 2.67}, "longest_move_of_an_atom_Å": {"HSE06": 0.37, "DD-r²SCAN": 0.38, "HISS": 0.39, "r²SCAN": 0.37}, "part_of_each_relaxation_energy_from_ions_beyond_the_cell_eV": 0.2, "states": [{"charge": 4, "net_spin_μB": 1, "structure_in_HSE06": "One C lies between the sites, with 1 N at 1.28 Å and 2 Al at 2.05 to 2.18 Å. A 4-fold site of N is empty, 1.19 Å from the C. Of the host's other atoms, these have drawn together: Al–Al from 3.07 to 2.55 Å, Al–Al from 3.07 to 2.55 Å, Al–N from 3.08 to 2.04 Å and Al–N from 3.08 to 2.16 Å. Of the host's other atoms, these have drawn apart: Al–N from 1.90 to 3.17 Å.", "relaxation_energy_eV": {"HSE06": 1.29, "DD-r²SCAN": 1.39, "HISS": 1.47, "r²SCAN": 1.15}, "phonon_energy_meV": {"HSE06": 43, "DD-r²SCAN": 45, "HISS": 47, "r²SCAN": 42}, "Huang_Rhys_factor": {"HSE06": 27.0, "DD-r²SCAN": 28.0, "HISS": 29.0, "r²SCAN": 25.0}}, {"charge": 3, "net_spin_μB": 0, "structure_in_HSE06": "One C lies 0.95 Å from a 4-fold site of N, with 1 N at 1.38 Å and 2 Al at 1.96 to 2.00 Å. Of the host's other atoms, these have drawn together: Al–N from 3.08 to 2.26 Å. Of the host's other atoms, these have drawn apart: Al–N from 1.90 to 3.25 Å.", "relaxation_energy_eV": {"HSE06": 1.23, "DD-r²SCAN": 1.3, "HISS": 1.35, "r²SCAN": 1.19}, "phonon_energy_meV": {"HSE06": 35, "DD-r²SCAN": 37, "HISS": 39, "r²SCAN": 33}, "Huang_Rhys_factor": {"HSE06": 31.0, "DD-r²SCAN": 31.0, "HISS": 31.0, "r²SCAN": 31.0}}], "electron_capture": {"reaction": "C_N(+4) + e⁻ → C_N(+3)", "centre": "attractive", "energy_released_eV": {"HSE06": 5.15, "DD-r²SCAN": 5.65, "HISS": 5.68, "r²SCAN": 5.01}, "barrier_on_the_curves_eV": {"HSE06": "over 2.5", "DD-r²SCAN": "over 2.5", "HISS": "over 2.5", "r²SCAN": "over 2.5"}, "Marcus's_barrier_eV": {"HSE06": "over 2.5", "DD-r²SCAN": "over 2.5", "HISS": "over 2.5", "r²SCAN": "over 2.5"}, "emitted_light_eV": {"HSE06": 3.92, "DD-r²SCAN": 4.35, "HISS": 4.33, "r²SCAN": 3.82}, "its_width_at_0_K_eV": {"HSE06": 0.56, "DD-r²SCAN": 0.57, "HISS": 0.58, "r²SCAN": 0.55}, "doubts_on_the_cross_section": "In HSE06 the capture releases over three times its relaxation energy, where one vibration gives far too little, and other routes usually take over. An attractive centre often captures much faster through its hydrogen-like states.", "direct_multiphonon_cross_section_at_300_K_cm²": {"HSE06": "under 1e-24", "DD-r²SCAN": "under 1e-24", "HISS": "under 1e-24", "r²SCAN": "under 1e-24"}, "in_HSE06": {"coupling_eV_per_u½Å": 0.011, "coupling_taken_at": "C_N(+3)", "Sommerfeld_factor_at_300_K": 43.0}}, "hole_capture": {"reaction": "C_N(+3) + h⁺ → C_N(+4)", "centre": "repulsive", "energy_released_eV": {"HSE06": 0.45, "DD-r²SCAN": 1.0, "HISS": 0.94, "r²SCAN": -0.1}, "barrier_on_the_curves_eV": {"DD-r²SCAN": 0.03, "HISS": 0.05}, "Marcus's_barrier_eV": {"HSE06": 0.13, "DD-r²SCAN": 0.02, "HISS": 0.04, "r²SCAN": 0.35}, "absorbed_light_that_frees_the_carrier_eV": {"HSE06": 1.68, "DD-r²SCAN": 2.3, "HISS": 2.29, "r²SCAN": 1.08}, "doubts_on_the_cross_section": "A point charge overstates the repulsion of so heavy or weakly screened a carrier.", "direct_multiphonon_cross_section_at_300_K_cm²": {"HSE06": "under 1e-24", "DD-r²SCAN": "under 1e-24", "HISS": "under 1e-24", "r²SCAN": "under 1e-24"}, "in_HSE06": {"coupling_eV_per_u½Å": 0.0016, "coupling_taken_at": "C_N(+4)", "Sommerfeld_factor_at_300_K": 3.2e-08}}, "agreement_between_methods": {"the_level_lies": {"in the gap's lower half": "HSE06, DD-r²SCAN and HISS", "outside the gap": "r²SCAN"}, "the_lower_barrier_on_the_curves_is": {"the hole's": "HSE06, DD-r²SCAN, HISS and r²SCAN"}, "the_electron's_capture_is": {"inverted": "HSE06, DD-r²SCAN, HISS and r²SCAN"}, "the_hole's_capture_is": {"not inverted": "HSE06, DD-r²SCAN, HISS and r²SCAN"}, "range_of_λ_among_the_hybrids_as_percent_of_its_mean": 11}, "atoms_in_HSE06": {"orbital_that_takes_the_carrier": "By Löwdin's projections at x = 0.5 and one k-point, which can make like atoms differ, it has 47% on C1 (mostly p), 16% on N1 (mostly p) and 6% on Al2 (mostly p), and 2% on the half of the atoms that is furthest from the defect.", "bonds_and_near_distances_that_change_most_Å_from_+4_to_+3": ["Al2–N2 2.043 → 2.524", "Al6–Al2 2.551 → 2.735", "Al2–Al5 2.551 → 2.735", "Al2–C1 2.178 → 1.996", "N2–Al7 2.122 → 2.004", "N1–C1 1.279 → 1.384"], "columns": "atom | place at x = 0, in Å from the defect's middle | move to x = 1, in Å | moments at x = 0 and 1, in μB | Bader charges likewise", "nearest_atoms": ["C1 | 0.00 -0.41 -0.43 | 0.00 0.13 0.19 | 0.46 0.00 | 0.07 -0.73", "N1 | 0.00 -1.09 -1.51 | 0.00 0.04 0.13 | 0.17 0.00 | -1.91 -1.85", "Al1 | 0.00 -1.72 1.15 | 0.00 0.04 -0.01 | 0.07 0.00 | 2.46 2.46", "Al2 | 0.00 0.61 -2.35 | 0.00 0.07 0.37 | 0.07 0.00 | 2.48 2.47", "Al3 | 1.81 1.46 1.09 | -0.09 -0.05 -0.06 | 0.01 0.00 | 2.43 2.43", "Al4 | -1.83 1.46 1.10 | 0.08 -0.05 -0.06 | 0.01 0.00 | 2.43 2.43", "N2 | 0.00 0.45 -4.38 | 0.00 0.01 -0.11 | 0.01 0.00 | -2.51 -2.50", "Al5 | 1.70 1.40 -4.08 | -0.06 -0.03 0.02 | 0.00 0.00 | 2.48 2.49", "Al6 | -1.70 1.40 -4.08 | 0.06 -0.03 0.02 | 0.00 0.00 | 2.48 2.49", "Al7 | 0.00 0.51 -6.51 | 0.00 -0.01 0.01 | 0.00 0.00 | 2.48 2.48"]}, "curves_in_HSE06": {"columns": "x | Q in u½Å | the cell's energy in eV above its own minimum, of C_N(+4) | of C_N(+3). Brackets mark a point that the curve leaves out, as one charge's electrons are changing their state there or before it, and a dash one that wasn't obtained.", "points": ["-0.99 | -2.61 | 2.672 | 5.644", "-0.79 | -2.07 | 1.458 | 4.083", "-0.56 | -1.48 | 0.649 | 2.853", "-0.33 | -0.86 | 0.191 | 1.916", "0.00 | 0.00 | 0.000 | 1.029", "0.25 | 0.66 | 0.087 | 0.568", "0.50 | 1.32 | 0.317 | 0.252", "0.75 | 1.98 | 0.659 | 0.064", "1.00 | 2.64 | 1.094 | 0.000", "1.37 | 3.62 | (1.850) | 0.150", "1.74 | 4.58 | – | 0.618", "2.09 | 5.52 | – | 1.416", "2.46 | 6.48 | – | 2.609"]}, "host_crystal": {"primitive_cell_Å": ["3.1071 0.0000 0.0000", "-1.5536 2.6908 0.0000", "0.0000 0.0000 4.9789"], "supercell_matrix": [[-4, 0, 0], [1, -2, 2], [2, 5, 0]], "nearest_image_Å": 12.4, "means_over_directions_in_r²SCAN": {"optical_permittivity": 4.24, "static_permittivity": 8.23, "mean_longitudinal_optical_phonon_meV": 113}, "masses_of_one_band_and_valley_in_HSE06": {"electron": {"density_of_states": 0.3, "harmonic_mean": 0.3}, "hole": {"density_of_states": 1.6, "harmonic_mean": 0.64}}}, "notes_on_the_results": {"notes_with_values_in_HSE06_unless_they_name_another_method": ["In C_N(+4), C has left its site.", "C_N(+3) is never the lowest charge (a negative U), by at least 0.17 eV: +4 and +1 are equal at 0.27 eV from the valence band's edge.", "In r²SCAN the search's lowest C_N(+3) had a net spin of 2 μB, but that method's values here are at HSE06's spin.", "At its own structure C_N(+3) has a lower electronic state than the one whose values are given: by 0.02 eV in DD-r²SCAN (net spin 0 μB).", "At the other charge's structure C_N(+3) has a lower electronic state than the one whose values are given: by 0.09 eV in DD-r²SCAN (net spin 0 μB) and 0.08 eV in r²SCAN (net spin 0 μB).", "In HSE06, DD-r²SCAN, HISS and r²SCAN the charge correction of C_N(+4) is large or fits poorly, so the level is less sure.", "In r²SCAN the level lies outside the gap, so one of the two charges would give up its carrier to a band."]}, "run_times": ["HSE06 relaxation and search for lower electronic states in our DFT code, 3 runs (160 atoms): 19 to 23 s each on one H200.", "HSE06 in our DFT code: both charges' relaxations, the points of both curves, and the searches for lower electronic states (160 atoms): 147 s on one H200.", "HSE06 relaxation of the perfect supercell, and band edges in the primitive cell, in our DFT code (160 atoms): 16 s on one H200.", "HSE06 electron–phonon couplings with the band edges in our DFT code (160 atoms): 78 s on one H200.", "DD-r²SCAN in our DFT code: both charges' relaxations, the points of both curves, and the searches for lower electronic states (160 atoms): 322 s on one H200.", "DD-r²SCAN relaxation of the perfect supercell, and band edges in the primitive cell, in our DFT code (160 atoms): 17 s on one H200.", "HISS in our DFT code: both charges' relaxations, the points of both curves, and the searches for lower electronic states (160 atoms): 223 s on one H200.", "HISS relaxation of the perfect supercell, and band edges in the primitive cell, in our DFT code (160 atoms): 34 s on one H200.", "r²SCAN in our DFT code: both charges' relaxations, the points of both curves, and the searches for lower electronic states (160 atoms): 399 s on 32 vCPUs (AMD EPYC).", "r²SCAN relaxation of the perfect supercell, and band edges in the primitive cell, in our DFT code (160 atoms): 12 s on one H200."]}